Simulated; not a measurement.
{"defect": "a dangling bond on N, backed by two Si", "passivant": "H", "place": "2.0 Å into the amorphous SiO₂ from interface 2, Si(001) under nitrided SiO₂", "stack": "nitrided SiO₂ on Si(001)", "series": ["one dangling bond's passivants (at H146, a dangling bond on N, backed by two Si) in a stack of nitrided SiO₂ on Si(001), by the passivant", "H on the dangling bonds in a stack of nitrided SiO₂ on Si(001)"], "model": "The clean cell has 262 atoms and is 12.2 × 12.2 Å in the plane. It repeats 18 Å of Si and 12 Å of amorphous SiO₂, with no vacuum. In the plane the Si has r²SCAN's lattice constant (a = 5.444 Å). The film is one small, fully bonded network of about 2.3 g/cm³, which stands in for the glass. It has six N atoms near interface 1 and three near interface 2, but its band edges and permittivity are taken as the pure oxide's. The channel's atoms with one, two and three bonds to O or N number 4, 4 and 2 at interface 1, and 4, 6 and 1 at interface 2. The cell is one of 48 networks that were annealed by switching bonds under a model of springs, with five H atoms on chosen sorts of site. The learned potential PET-MAD relaxed the lowest, and r²SCAN chose among eight for a low energy, a clean gap, a small field in the channel and a usual density. The cell was aged until 47 anneals and pushes with PET-MAD proposed nothing that r²SCAN put 0.01 eV lower. r²SCAN then relaxed its atoms and its period. A real interface has many local structures, and this is only one.", "method": "Plane-wave PAW DFT in our DFT code, with waves that fade out about a cutoff of 510 eV and end at 561, the one k-point (¼, ¼, ¼) and 0.01 eV of Gaussian smearing. The meta-GGA r²SCAN and the screened hybrid HSE06 each relaxed all the atoms, at a fixed lattice. The learned potential PET-MAD, which knows no charge, relaxed 11 starts of the bare defect and 14 with the passivant, and proposed their forms. Rough neutral single points, and then the relaxed states' orbitals, suggested which charges could be stable with the Fermi level between about -1.6 and 2.7 eV on HSE06's scale below. No charge past ±4 was tried, nor past ±2 in a cell that differs from the clean one only by an O atom or an added H. r²SCAN relaxed the likeliest forms, and any that were built by rule, with the charge +1, 0 or −1 when bare and 0 with the passivant. In each charge that the passivated one held, it also relaxed any new form among the lowest two that another learned potential found from those forms and 32 or more distortions. HSE06 relaxed the lowest of them, and further starts. Each charge's lowest state was then solved again with a free spin and a search for lower electronic states. A charge counts only if it stays at the defect, and its periodic images are removed by this study's own solution of Komsa and Pasquarello's model for layered dielectrics. The single points are only of the charges that HSE06 holds. So small a cell can't show a shallow level. A layer's band edges are calculated apart, in the same functional on a k-mesh, and lined up by the potential at its inner atoms. They are the bulk material's, and lack a thin layer's confinement, though a monolayer's are those of the lone sheet. A crystal's have r²SCAN's shift from spin–orbit coupling, which nothing else has, and a glass's lie in the tails of its bands. No energy has vibrations or temperature.", "known_errors": "Against 10 measured activation energies of H₂'s reaction with dangling bonds and of the H's loss, with zero-point terms, HSE06 was 0.35 eV off on average (16% of their size). That missed our marks, but beat predicting no change between like cases. The others' mean misses were: HISS 0.36 eV (17%), r²SCAN 0.39 eV (18%). At the Si and Ge of a channel, its barriers counted from H₂ in the gas were on average 0.33 eV too low (21%), and its energies to free an H atom 0.48 eV too high (18%). Some of the measured barriers count from H₂ dissolved in the oxide, which could move that first error by 0.1 eV (6%) either way. Those are all in Si, SiGe, SiC or SiO₂, and no other material's, passivant's or step's energy was checked. r²SCAN's anharmonic X–H stretches were on average 2.6% from 12 measured ones, some of them on free surfaces. That failed our check, as it did no better between like cases than predicting no change. Against 10 measured levels of dangling bonds at Si and SiC under SiO₂, HSE06 was 0.58 eV off on average (28% of the gap). That failed our check, as it did no better between like cases than predicting no change. On Si its +1/0 levels were on average 0.31 eV too low (28%), and its 0/−1 levels 0.13 eV too high (12%). On SiC those of a C adatom over a second-layer C, which may not be the measured centre, were 2.01 eV too high (62%). Against 46 measured levels of main-group defects in bulk crystals, placed in the middle of such stacks' channels, HSE06 gave a value for 43, and was 0.13 eV off on average (7% of the gap). That missed our marks, but beat predicting no change between like cases. Against 24 measured levels of transition metals placed likewise, HSE06 was 0.18 eV off on average (13% of the gap). That passed our check. Against 9 measured levels in insulators, which are less surely assigned, HSE06 gave a value for 7, and was 0.54 eV off on average (8% of the insulator's calculated gap), mostly too low. That missed our marks, but beat predicting no change between like cases. Against 36 measured valence offsets at insulators, HSE06 was 0.73 eV off on average (36% of their size), mostly too low. That missed our marks, but beat predicting no change between like cases. HSE06's isotropic hyperfine couplings were a median of 22% from 9 measured ones. That missed our marks, but beat predicting no change between like cases. A 4×4 k-mesh moved r²SCAN's formation energies of seven defects by up to 0.03 eV (about 1%) in a stack on Si that is 12 Å wide, and a Si vacancy's by 0.18 eV (about 5%) in one of 11 Å. The search for forms had one round unless the method says two, and it can miss a lower one, above all in a glass. After one round, a harder search put some charge over 0.1 eV lower in r²SCAN in 18 of 70 random defects, by 0.55 eV on average (19% of those formation energies) and up to 1.3. After two, a third round did so in 8 of 50 others, by 0.47 eV on average (23% of those formation energies) and up to 1.0. A state with fewer than two unpaired electrons had our DFT code's light search for lower electronic states, and its standard one lowered none of 180 such states. In 139 defects, VASP's r²SCAN levels on the same structures differed by 0.02 eV on average (0.8% of the first layer's HSE06 gap). In 73 cases drawn at random, a wider search from another seed found a passivated form over 0.1 eV lower in r²SCAN for 21, by up to 3.44 eV (74% of its binding energy). In 69 cases, VASP's r²SCAN binding energy on the same structures differed by 0.03 eV on average (0.5%).", "notes": ["The passivated site is the clean stack's own, which was built round this H.", "In each charge the search preferred forms in which the passivant stays as a cap on that atom. One with other bonds can be lower.", "The lone interstitial: In HSE06's charge +1 it brings the new bond O219–H263. In HSE06's charge −1 it brings the new bond Si149–H263.", "Bare: The defect may have further levels in its own layer's wider gap, since a charge whose orbital lies in the bands of Si can't be kept on it here.", "Bare: At a level outside the gap of Si, one of the two charges would in time give its carrier to those bands. It stays at the defect here, since this thin cell's gap is wider or its own atoms hold it.", "With the passivant: No other charge was run, as no form had an orbital at the defect that could take one in that range. This cell can't show a shallow level.", "With the passivant: The defect may have further levels in its own layer's wider gap, since a charge whose orbital lies in the bands of Si can't be kept on it here.", "The interstitial H that some binding energies count from isn't at the named place in every charge. In HSE06 its charge +1 lies 3.1 Å into the amorphous SiO₂ and its charge −1 lies 3.2 Å into the amorphous SiO₂."], "conventions": "Edges, levels and orbitals count from each functional's own valence edge of Si, where that layer comes nearest to the bare defect, though a lone interstitial inside that layer counts from the edge at its own place. A built-in field makes that edge vary with depth, which moves any energy that changes the charge. A binding energy is what it takes to remove the passivant, and a reaction energy is negative where passivation gives energy off. An energy at an edge or at mid-gap has the Fermi level there in Si, and each defect in its lowest held charge. Atoms keep their numbers in the clean stack, added ones follow those, and z runs across the layers. Each near atom is at its periodic image nearest the defect, so a bond may cross the cell's edge. An IAO charge is an atom's charge in our DFT code's intrinsic atomic orbitals.", "band_edges_eV": {"HSE06": {"Si": {"valence": 0.0, "conduction": 1.13}, "amorphous SiO₂": {"valence": -3.78, "conduction": 3.69}}, "HISS": {"Si": {"valence": 0.0, "conduction": 1.41}, "amorphous SiO₂": {"valence": -4.28, "conduction": 4.26}}, "TASK": {"Si": {"valence": 0.0, "conduction": 1.0}, "amorphous SiO₂": {"valence": -3.58, "conduction": 4.91}}, "r²SCAN": {"Si": {"valence": 0.0, "conduction": 0.76}, "amorphous SiO₂": {"valence": -3.2, "conduction": 3.16}}, "G₀W₀ from HSE06, in the bulk crystal, on HSE06's scale, with no like correction to the defect's levels": {"known_error": "G₀W₀'s edges aren't shown to be better than the hybrids'. It has no vertex terms or vibrations, its gap of Si is 1.41 eV, or 26% over the 1.12 measured at room temperature, and a start from r²SCAN made seven crystals' gaps 6 to 15% narrower.", "Si": {"valence": -0.55, "conduction": 0.86}}}, "binding_energy_eV": {"against a free H atom": {"with both in charge 0": {"HSE06": 5.17, "HISS": 5.23}, "at the valence edge": {"HSE06": 4.93, "HISS": 5.23, "r²SCAN": 4.62}, "at mid-gap": {"HSE06": 4.37, "HISS": 4.57, "r²SCAN": 4.24}, "at the conduction edge": {"HSE06": 3.81, "HISS": 3.87, "r²SCAN": 3.86}}, "against interstitial H, as found at one place 5.2 Å into the amorphous SiO₂": {"at the valence edge, where HSE06 gives that the charge +1": {"HSE06": 3.7, "r²SCAN": 3.63}, "at mid-gap, where HSE06 gives that the charge +1": {"HSE06": 3.7, "r²SCAN": 3.63}, "at the conduction edge, where HSE06 gives that the charge −1": {"HSE06": 2.86, "r²SCAN": 2.88}}}, "reaction_energy_at_mid-gap_eV": {"exchanging atoms with H₂ molecules": {"HSE06": -2.11, "HISS": -2.31, "r²SCAN": -1.91}}, "effect on the gap of Si": {"bare, it has the charge −1 across the gap, as a fixed charge or an ionised acceptor; with the passivant, it is neutral across the gap": ["HSE06", "r²SCAN"], "bare, it has a deep level in the gap; with the passivant, it is neutral across the gap": ["HISS"]}, "lowest_held_charges_as_the_Fermi_level_rises_through_that_gap": {"bare": {"HSE06": ["−1"], "HISS": ["0", "−1"], "TASK": ["−1"], "r²SCAN": ["−1"]}, "passivated": {"HSE06": ["0"], "HISS": ["0"], "r²SCAN": ["0"]}}, "charge_transition_levels_eV": {"bare": {"0/−1": {"HSE06": -0.24, "HISS": 0.05, "TASK": -0.67}}, "passivated": "No deep level was found."}, "agreement_of_the_functionals": {"spread_of_the_binding_energy_at_mid-gap": "0.33 eV, or 8% of HSE06's binding energy", "all_give_the_reaction_with_the_elements_one_sign": true, "all_give_one_effect_on_the_gap": false}, "bare_at_mid-gap_in_HSE06": [{"charge": "−1", "net_spin_moment_mu_B": 0, "atoms": [{"atom": "N145", "bonds_angstrom": {"Si170": 1.624, "Si167": 1.627}, "bond_angles_degrees": [130.2], "iao_charge": -1.23, "iao_charge_in_the_clean_stack": -1.08}], "largest_move_of_a_host_atom_angstrom": {"within 5 Å": 0.13, "beyond": 0.07}, "localised_orbitals": [{"eV": -0.9, "spin": "both", "filling": 1.0, "share_on_the_near_atoms": 0.63, "largest_shares": {"N145": 0.45}}, {"eV": -0.71, "spin": "both", "filling": 1.0, "share_on_the_near_atoms": 0.46, "largest_shares": {"N145": 0.33}}, {"eV": -0.67, "spin": "both", "filling": 1.0, "share_on_the_near_atoms": 0.43, "largest_shares": {"N145": 0.27}}], "included_correction_for_periodic_images_eV": 0.13}], "passivated_in_HSE06": [{"charge": "0", "net_spin_moment_mu_B": 0, "atoms": [{"atom": "N145", "bonds_angstrom": {"H146": 1.011, "Si167": 1.703, "Si170": 1.707}, "bond_angles_degrees": [114.5, 115.4, 130.0], "iao_charge": -1.08, "iao_charge_in_the_clean_stack": -1.08}, {"atom": "H146", "bonds_angstrom": {"N145": 1.011}, "iao_charge": 0.33, "iao_charge_in_the_clean_stack": 0.33}], "distances_across_the_defect_angstrom": {"N145–H146": 1.01}, "largest_move_of_a_host_atom_angstrom": {"within 5 Å": 0.0, "beyond": 0.0}, "included_correction_for_periodic_images_eV": 0.0, "near_atoms_angstrom": {"H146": [-0.48, 0.15, -0.03], "N145": [0.48, -0.15, 0.03], "Si170": [0.69, -1.82, 0.3], "Si167": [1.64, 1.07, -0.23], "O242": [-2.41, 0.29, 1.19], "O188": [-0.36, 1.43, 2.29], "O261": [1.29, 1.94, -1.56], "O193": [-0.44, -2.52, 1.22], "O259": [0.6, -2.6, -1.11], "O224": [1.77, 2.11, 1.02], "O257": [3.05, 0.31, -0.34], "O237": [2.12, -2.03, 1.07], "O256": [-1.57, 0.76, -2.61], "Si4": [-1.79, 0.75, 2.64], "Si9": [1.19, 1.88, 2.53], "O217": [-2.91, -1.62, -0.57], "O231": [0.15, -1.13, -3.26], "Si154": [-3.54, -0.34, 0.22], "Si156": [0.97, -2.39, -2.67]}}], "hydrogen's_vibrations_in_r²SCAN": {"charge": "0", "stretches_with_only_that_bond's_atoms_moving_per_cm": [{"bond": "N145–H146", "length_angstrom": 1.013, "with_H": {"harmonic": 3540, "anharmonic_fundamental": 3396}, "with_D": {"harmonic": 2587, "anharmonic_fundamental": 2509}}], "harmonic_modes_of_its_H_with_all_other_atoms_held_per_cm": [418, 1128, 3430], "their_zero_point_energy_eV": {"H": 0.308, "D": 0.218}}, "run_times": ["r²SCAN relaxation in our DFT code, 35 runs (261 to 263 atoms): 54 to 1,407 s each on 16 vCPUs (AMD EPYC, AMD EPYC 9755, AMD EPYC 9R45, Intel Xeon, Intel Xeon 6975P-C).", "search of the defect's forms with the learned potential PET-MAD, 4 runs (261 to 263 atoms): 152 to 631 s each on 16 vCPUs (AMD EPYC, Intel Xeon).", "r²SCAN single point with a search for lower states in our DFT code, 6 runs (261 to 263 atoms): 115 to 333 s each on 16 vCPUs (AMD EPYC, AMD EPYC 9R45, Intel Xeon, Intel Xeon Platinum 8488C).", "r²SCAN rough single points on the proposed forms in our DFT code, 9 runs (261 to 263 atoms): 41 to 401 s each on 16 vCPUs (AMD EPYC, AMD EPYC 9755, Intel Xeon, Intel Xeon 6975P-C).", "HSE06 relaxation in our DFT code, 3 runs (261 to 262 atoms): 17 to 28 s each on one H200.", "HSE06 single point with a search for lower states in our DFT code, 3 runs (261 to 262 atoms): 33 to 53 s each on one H200.", "HSE06 relaxation in our DFT code (261 atoms): 28 s on one H100.", "HISS single point with a search for lower states in our DFT code, 3 runs (261 to 262 atoms): 62 to 87 s each on one H200.", "TASK single point with a search for lower states in our DFT code, 3 runs (261 to 262 atoms): 135 to 449 s each on 16 vCPUs (AMD EPYC).", "relaxations with a learned potential, and not DFT, 7 runs (262 to 263 atoms): 6 to 16 s each on one shared H100.", "HSE06 relaxation in our DFT code, 4 runs (262 to 263 atoms): 278 to 787 s each on 16 vCPUs (AMD EPYC, AMD EPYC 9755, Intel Xeon).", "HSE06 single point with a search for lower states in our DFT code, 4 runs (262 to 263 atoms): 636 to 2,938 s each on 32 vCPUs (AMD EPYC, AMD EPYC 9755, Intel Xeon).", "HISS single point with a search for lower states in our DFT code (262 atoms): 574 s on 32 vCPUs (AMD EPYC).", "r²SCAN displacements of hydrogen in our DFT code (262 atoms): 336 s on 16 vCPUs (AMD EPYC 9R45).", "r²SCAN relaxation in our DFT code (262 atoms): 24 s on one H100."]}